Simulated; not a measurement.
{"formula": "CaLaMn2O6", "space_group": "P2_1/m", "property": "band gap", "method": {"name": "HSE06, without phonons or spin–orbit coupling", "program": "dft", "known_error": "In our tests HSE06 and r²SCAN disagreed on which magnets are half-metals, as on Co₂MnSi and Co₂FeSi, and we have no test of one spin's gap against measurement."}, "notes": ["HSE06 exaggerates a metal's splitting of the spins, and can make a half-metal of one that really has no such gap, or no moments.", "The calculation keeps the crystal's symmetry, so it could miss a gap that needs orbitals or charges to order, or atoms to pair.", "The remaining notes are on the crystal's structure and ground state.", "r²SCAN+U can choose the wrong magnetic order, or give one to a crystal that really has none."], "caution": "The crystal's structure or ground state is in some doubt; see the notes after the results.", "values": {"band_gap_eV": 0.0, "gap_of_one_spin_eV": 4.38, "sizes_of_the_largest_moments_within_atomic_spheres_μB": {"Mn": 3.14}}, "measured": ["Measured on La0.5Ca0.5MnO3 (alloy, Pnma): ordered moment 4.16 μB (for Mn, 9 K, kinetically arrested ferromagnetic phase, field-cooled in 7 T, neutron diffraction).", "Measured on La0.5Ca0.5MnO3 (alloy, Pnma): ordered moment 2.02 μB (100 K, devitrified CE-type antiferromagnetic phase, same for Mn3+ and Mn4+, cooled in 7 T, warmed in 3 T, neutron diffraction).", "Measured on La0.5Ca0.5MnO3 (alloy, Pnma): ordered moment 3.08 μB (for Mn, 175 K, re-entrant ferromagnetic phase, cooled in 7 T, warmed in 3 T, neutron diffraction)."], "structure": {"cell": {"a": 5.415, "b": 7.695, "c": 5.408, "beta": 90.02}, "sites": [["Ca", "2e", 0.0049, 0.25, 0.475], ["La", "2e", 0.4958, 0.25, 0.9798], ["Mn", "2a", 0, 0, 0], ["Mn", "2d", 0.5, 0, 0.5], ["O", "2e", 0.5661, 0.25, 0.4909], ["O", "2e", 0.947, 0.25, 0.0279], ["O", "4f", 0.2238, 0.0413, 0.7228], ["O", "4f", 0.2813, 0.0221, 0.2189]], "relaxed_in": "r²SCAN+U (U = 1.7 eV on Mn)", "starting_structure": "a calculated one from the Alexandria database"}, "ground_state": {"method": "r²SCAN+U", "program": "dft", "energy_above_hull_meV_per_atom": 0, "band_gap_eV": 0.0, "magnetic_order": "ferromagnetic"}, "notes_on_the_results": {"notes": ["It is a half-metal in HSE06: the minority spin has a gap of 4.38 eV, with the Fermi level about 2.2 eV above the gap's lower edge.", "In r²SCAN+U it is a half-metal too.", "The remaining notes are on the crystal's structure and ground state.", "The crystal comes out as a metal with its U, which suits insulators: a U favours moments, and an order of charges or orbitals that would open a gap can be missed."]}, "run_times": {"this_property": ["HSE06 single point with band energies, 2 runs (20 atoms, 64 k-points, bands at 4 k-points, spin-polarised): 81 s to 1.8 min each on 16 vCPUs (AMD EPYC).", "PBEsol+U single point, 6 runs (20 atoms, 12 k-points, spin-polarised): 10 to 16 s each on 4 vCPUs (Intel Xeon), summing to 84 s.", "PBEsol+U search for the lowest filling of the orbitals (20 atoms, 12 k-points, spin-polarised, light settings): 2.2 min on 4 vCPUs (Intel Xeon).", "Together these used 64 vCPU-minutes."]}}